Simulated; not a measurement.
{"formula": "Ti3Ni4Zn", "space_group": "R-3m", "property": "phonon-limited electrical resistivity", "method": {"name": "Harmonic phonons and their coupling to the electrons by linear response in r²SCAN, without spin–orbit coupling, and then the Boltzmann equation, whose result our own script scales to the converged plasma energy", "program": "dft", "known_error": "In our tests it gave 0.35 to 1.6 times the measured resistivities of 37 compounds, and typically 0.85 times."}, "notes": ["The mesh of phonons stands for a supercell 12 Å wide. The electrons' smearing of 0.4 eV, with which the phonons were calculated, can hide a weak charge-density wave. For the sums over the Fermi surface, the phonons and their coupling were interpolated onto a much denser mesh.", "The resistivity that is given without an axis is the inverse of the conductivity's mean over directions, the mean free path is a mean too, and the plasma energy a root mean square.", "In our tests on 20 superconductors, λ in r²SCAN was typically 1.5 times the value inferred from experiment."], "structure": {"cell": {"a": 4.17, "c": 20.576}, "sites": [["Ti", "3a", 0, 0, 0], ["Ti", "6c", 0, 0, 0.2442], ["Ni", "6c", 0, 0, 0.1205], ["Ni", "6c", 0, 0, 0.3676], ["Zn", "3b", 0, 0, 0.5]], "relaxed_in": "r²SCAN", "starting_structure": "a calculated one from the Alexandria database"}, "values": {"resistivity_300K_microohm_cm": 100, "resistivity_by_axis_300K_microohm_cm": {"a": 95, "c": 120}, "resistivity_rise_300K_percent_per_K": 0.35, "resistivity_77K_microohm_cm": 20, "resistivity_of_8nm_wire_along_best_of_three_axes_300K_microohm_cm": 110, "current_weighted_mean_free_path_300K_nm": 1.4, "drude_lifetime_300K_fs": 4.6, "electronic_thermal_conductivity_by_wiedemann_franz_300K_W_per_m_K": 7.2, "plasma_energy_eV": 3.2, "plasma_energy_by_axis_eV": {"a": 3.3, "c": 3.0}, "root_mean_square_fermi_speed_1e6_m_per_s": 0.26, "states_of_both_spins_at_fermi_level_per_eV_per_atom": 0.78, "electron_phonon_coupling_lambda": 0.87, "transport_electron_phonon_coupling": 0.89, "phonon_energy_below_which_half_of_the_transport_coupling_lies_meV": 10, "phonon_energy_below_which_half_of_the_resistivity_at_77K_lies_meV": 8.9}, "ground_state": {"method": "r²SCAN", "program": "dft", "energy_above_hull_meV_per_atom": 30, "magnetic_order": "none"}, "notes_on_the_results": {"notes": ["In μΩ cm, the resistivity is 1207 times the transport coupling, λ_tr, over the square of the plasma energy in eV, times 0.98 for how fully 300 K excites the phonons, and times 1.00 for the rest: the current favours the states that scatter least, and the bands change within kT of the Fermi level. The rise with temperature and the value at 77 K are by Ziman's formula, which at 77 K lay 10 to 80% above the full Boltzmann equation in our tests.", "The mean free path is so short that a real crystal's resistivity would begin to saturate, below the value given. The wire is a square one along the best of three directions at right angles, whose walls scatter every electron diffusely. Wires in other directions may differ: in our two tests on cubic metals, they gave up to 7% more in NiAl, and about twice as much in ReO₃.", "The mean free path isn't scaled to the converged plasma energy, and its convergence with the mesh for the Fermi surface wasn't checked. With an eighth of the points on the mesh for the Fermi surface, the resistivity comes out within 1%, and the wire's differs by under 1%. The density of states on the mesh for the Fermi surface is 7% below the converged one, so λ is probably about as much too low. The figure that is given for the states at the Fermi level is the converged one, and not the mesh's. There were 2 runs, in which the phonons' mesh, the k-points and the Fermi surface's mesh stood for supercells of the following widths. At 12, 35 and 95 Å, the Fermi surface wasn't well resolved, and λ was 0.87. The run at 12, 35 and 142 Å gave this result. The phonons' own mesh wasn't refined. At q = (0, 0, 1.5) and q = (0.5, 0, 0.5) in the reciprocal axes of the cell that is given, where a distortion would double the primitive cell, the phonons are merely interpolated, so an instability there could be missed."]}, "run_times": {"this_property": ["r²SCAN single point, 2 runs (8 atoms): 10 s (108 k-points) and 18 s (864 k-points) on 4 vCPUs (Intel Xeon).", "r²SCAN relaxation (8 atoms, 392 k-points, 2 steps): 18 s on 4 vCPUs (Intel Xeon).", "r²SCAN DFPT electron–phonon coupling with its ground state, Boltzmann resistivity and Eliashberg equations, 2 runs (8 atoms, 432 k-points, 16-point q-mesh): 7.7 min (8,192-point fine k- and q-mesh) and 38 min (27,648-point fine k- and q-mesh) on 60 vCPUs (AMD EPYC).", "Together these used 46 vCPU-hours."]}}